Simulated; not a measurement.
{"formula": "Hf2Pt9Au", "space_group": "P4/mmm", "property": "plasma frequency and Fermi velocity", "method": {"name": "r²SCAN", "program": "The DFT code and BoltzTraP2 26.3.1", "known_error": "In our tests on 28 metals, its plasma frequencies missed the measured ones by 13% in the median and were mostly too high, most of all in the magnets Fe and FeSn, at 1.7 and 2.6 times the measured."}, "notes": ["BoltzTraP2 interpolated the bands from 1734 irreducible k-points. The sums over the Fermi surface are at 300 K, without spin–orbit coupling. The plasma frequency is Drude's, unscreened. All electrons are taken to have one mean free path λ, which isn't calculated. Correlations that make electrons heavier are left out."], "structure": {"cell": {"a": 3.985, "c": 12.095}, "sites": [["Hf", "2g", 0, 0, 0.3294], ["Pt", "1c", 0.5, 0.5, 0], ["Pt", "2e", 0, 0.5, 0.5], ["Pt", "2h", 0.5, 0.5, 0.3359], ["Pt", "4i", 0, 0.5, 0.1718], ["Au", "1a", 0, 0, 0]], "relaxed_in": "r²SCAN", "starting_structure": "a calculated one from the Alexandria database"}, "values": {"plasma_frequency_eV": 4.29, "rms_fermi_velocity_1e5_m_per_s": 4.19, "resistivity_times_mean_free_path_1e-16_ohm_m2": 12.6, "lowest_plasma_frequency_eV": 3.34, "highest_plasma_frequency_eV": 4.7, "resistivity_times_mean_free_path_along_best_axis_1e-16_ohm_m2": 10.9, "resistivity_times_mean_free_path_along_worst_axis_1e-16_ohm_m2": 18.3}, "ground_state": {"method": "r²SCAN", "program": "dft", "energy_above_hull_meV_per_atom": 11, "magnetic_order": "none"}, "notes_on_the_results": {"notes": ["The plasma frequency is 4.70 eV in the ab plane and 3.34 along c, with a root mean square of 4.29. On their own k-mesh, these sums have 0.64 states per eV and atom at the Fermi level.", "The resistivity times λ is 10.9 × 10⁻¹⁶ Ω m² in the ab plane and 18.3 along c, with a harmonic mean of 12.6."]}, "run_times": {"this_property": ["r²SCAN single point with band energies (12 atoms, 256 k-points, bands at 50 k-points): 28 s on 4 vCPUs (AMD EPYC).", "r²SCAN single point with band energies, 9 runs (12 atoms, 256 k-points): from 15 s (bands at 126 k-points) to 32 s (bands at 867 k-points) on 16 vCPUs (AMD EPYC), summing to 3.9 min.", "BoltzTraP2, band interpolation and Boltzmann transport, 5 runs (12 atoms): from 4 s (8 bands, 50 irreducible k-points) to 22 s (9 bands, 1,734 irreducible k-points) on 4 vCPUs (Intel Xeon), summing to 43 s.", "Together these used 67 vCPU-minutes."]}}